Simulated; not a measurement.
{"formula": "C7H5NO5", "space_group": "P-1", "property": "electric field gradients and quadrupole couplings", "method": {"name": "r²SCAN+rVV10", "program": "dft", "known_error": "In our tests on 74 crystals, 83 quadrupole couplings of various elements lay typically 10% from the measured ones, and within 25% four times in five, though small ones can be far off."}, "notes": ["The gradients are for atoms at rest. Vzz is the tensor's principal value of largest size. A coupling is the size of eQVzz/h, for the isotope's tabulated quadrupole moment Q (Stone, IAEA, INDC(NDS)-0833, 2021). A site's number counts its element's sites in the structure's order.", "Our tests had no ²H, and no ¹⁴N in a molecule. Where water or a CH₃, NH₃ or NH₄ group turns, a measured coupling is an average, and can be far smaller.", "The remaining notes are on the crystal's structure and ground state.", "In a crystal of molecules, the gap in r²SCAN+rVV10 was typically 35 to 45% narrower than by G₀W₀ in our tests."], "caution": "Some of these results are doubtful; see the notes after them.", "structure": {"cell": {"a": 5.031, "b": 8.6, "c": 9.19, "alpha": 61.97, "beta": 74.94, "gamma": 83.73}, "sites": [["C", "2i", 0.0637, 0.2053, 0.1983], ["C", "2i", 0.0731, 0.7085, 0.5802], ["C", "2i", 0.0989, 0.1971, 0.3471], ["C", "2i", 0.1497, 0.6911, 0.8753], ["C", "2i", 0.2478, 0.1097, 0.1171], ["C", "2i", 0.2822, 0.6044, 0.6527], ["C", "2i", 0.3209, 0.5966, 0.7985], ["H", "2i", 0.0518, 0.7424, 0.0612], ["H", "2i", 0.2606, 0.1184, 0.4047], ["H", "2i", 0.4113, 0.5286, 0.5963], ["H", "2i", 0.4808, 0.5153, 0.857], ["H", "2i", 0.4486, 0.0475, 0.8647], ["O", "2i", 0.1575, 0.194, 0.6321], ["O", "2i", 0.1949, 0.6396, 0.358], ["O", "2i", 0.1958, 0.6772, 0.0168], ["O", "2i", 0.2343, 0.1271, 0.977], ["O", "2i", 0.4238, 0.0077, 0.2018], ["N", "2i", 0.0339, 0.7181, 0.4261]], "relaxed_in": "r²SCAN+rVV10", "starting_structure": "a measured one from the Crystallography Open Database"}, "values": {"sites": {"C1": {"Vzz_1e21_V_per_m2": -0.92, "asymmetry": 0.95}, "C2": {"Vzz_1e21_V_per_m2": 2.63, "asymmetry": 0.95}, "C3": {"Vzz_1e21_V_per_m2": 3.79, "asymmetry": 0.18}, "C4": {"Vzz_1e21_V_per_m2": -3.68, "asymmetry": 0.51}, "C5": {"Vzz_1e21_V_per_m2": 3.57, "asymmetry": 0.77}, "C6": {"Vzz_1e21_V_per_m2": 3.9, "asymmetry": 0.26}, "C7": {"Vzz_1e21_V_per_m2": 2.28, "asymmetry": 0.36}, "H1": {"Vzz_1e21_V_per_m2": 3.08, "asymmetry": 0.13, "isotope": "2H", "quadrupole_coupling_size_MHz": 0.213, "highest_NQR_line_MHz": 0.167}, "H2": {"Vzz_1e21_V_per_m2": 2.85, "asymmetry": 0.02, "isotope": "2H", "quadrupole_coupling_size_MHz": 0.197, "highest_NQR_line_MHz": 0.149}, "H3": {"Vzz_1e21_V_per_m2": 2.88, "asymmetry": 0.03, "isotope": "2H", "quadrupole_coupling_size_MHz": 0.199, "highest_NQR_line_MHz": 0.151}, "H4": {"Vzz_1e21_V_per_m2": 2.76, "asymmetry": 0.07, "isotope": "2H", "quadrupole_coupling_size_MHz": 0.191, "highest_NQR_line_MHz": 0.147}, "H5": {"Vzz_1e21_V_per_m2": 2.5, "asymmetry": 0.14, "isotope": "2H", "quadrupole_coupling_size_MHz": 0.172, "highest_NQR_line_MHz": 0.135}, "O1": {"Vzz_1e21_V_per_m2": -22.1, "asymmetry": 0.69, "isotope": "17O", "quadrupole_coupling_size_MHz": 13.7, "highest_NQR_line_MHz": 3.81}, "O2": {"Vzz_1e21_V_per_m2": -21.6, "asymmetry": 0.75, "isotope": "17O", "quadrupole_coupling_size_MHz": 13.4, "highest_NQR_line_MHz": 3.69}, "O3": {"Vzz_1e21_V_per_m2": 13.7, "asymmetry": 0.48, "isotope": "17O", "quadrupole_coupling_size_MHz": 8.49, "highest_NQR_line_MHz": 2.44}, "O4": {"Vzz_1e21_V_per_m2": -11.9, "asymmetry": 0.56, "isotope": "17O", "quadrupole_coupling_size_MHz": 7.36, "highest_NQR_line_MHz": 2.09}, "O5": {"Vzz_1e21_V_per_m2": 12.8, "asymmetry": 0.2, "isotope": "17O", "quadrupole_coupling_size_MHz": 7.92, "highest_NQR_line_MHz": 2.36}, "N": {"Vzz_1e21_V_per_m2": -2.35, "asymmetry": 0.15, "Vzz_axis": "at 61° to its shortest bond (to O)", "isotope": "14N", "quadrupole_coupling_size_MHz": 1.16, "highest_NQR_line_MHz": 0.912}}}, "ground_state": {"method": "r²SCAN+rVV10", "program": "dft", "energy_above_hull_meV_per_atom": 349, "magnetic_order": "none"}, "notes_on_the_results": {"notes": ["By Löwdin's projections, N's p orbital along the axis of Vzz holds 1.13 electrons, and the two across it 1.06 each on average. These counts move charge from anions to cations, so they compare only between sites with like neighbours, and to about 0.03 electron. In our tests an imbalance of under 0.2 electron followed the gradient poorly.", "Where the asymmetry is near 1, Vzz's sign and axis say little."]}, "run_times": {"this_property": ["r²SCAN+rVV10 single point with electric field gradients (36 atoms, 112 k-points): 15 s on 16 vCPUs (Intel Xeon).", "r²SCAN+rVV10 single point (36 atoms, 112 k-points): 19 s on 16 vCPUs (AMD EPYC).", "Together these used 9.1 vCPU-minutes."]}}